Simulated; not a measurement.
{"formula": "BiRhF6", "space_group": "R-3", "property": "band gap", "method": {"name": "HSE06, without phonons or spin–orbit coupling, but for the values that name the coupling", "program": "dft"}, "notes": ["If this gap lies between the filled and the empty d levels of Rh, excitations within that shell can absorb light far below it.", "The change that spin–orbit coupling makes to the gap is from HSE06 made self-consistent with it.", "Coordinates of k are in the reciprocal axes of the conventional cell."], "structure": {"cell": {"a": 5.232, "c": 14.912}, "sites": [["Bi", "3a", 0, 0, 0], ["Rh", "3b", 0, 0, 0.5], ["F", "18f", -0.0088, 0.3009, 0.5784]], "relaxed_in": "r²SCAN", "starting_structure": "a calculated one from the Alexandria database"}, "values": {"band_gap_eV": 3.69, "gap_type": "indirect", "valence_top_at": "zone-boundary point k = (0, 0.5, 1)", "conduction_bottom_at": "zone-boundary point k = (0.5, 0, 0.5)", "least_direct_gap_eV": 4.09, "least_direct_gap_at": "zone-boundary point k = (0.5, 0, 0.5)", "band_gap_with_spin_orbit_eV": 3.42, "least_direct_gap_with_spin_orbit_eV": 3.81}, "ground_state": {"method": "r²SCAN", "program": "dft", "energy_above_hull_meV_per_atom": 53, "band_gap_eV": 2.04, "band_gap_with_spin_orbit_eV": 1.84, "magnetic_order": "none"}, "notes_on_the_results": {"on_the_method": {"known_error": "In our tests on 13 compounds of Ru, Rh or Os without moments, to which it gave under 2.3 eV, HSE06's gap was always wider than the measured one, by 0.35 eV on average."}}, "run_times": {"this_property": ["HSE06 single point with band energies, 2 runs (8 atoms, bands at 2 k-points): 11 s (50 k-points) and 14 s (98 k-points) on 16 vCPUs (AMD EPYC).", "HSE06+SOC single point with band energies (8 atoms, 50 k-points, bands at 2 k-points): 61 s on 16 vCPUs (AMD EPYC).", "Together these used 23 vCPU-minutes."]}}